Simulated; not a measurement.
{"formula": "TlBa3I2", "space_group": "Immm", "property": "plasma frequency and Fermi velocity", "method": {"name": "r²SCAN+rVV10", "program": "The DFT code and BoltzTraP2 26.3.1", "known_error": "In our tests on 28 metals, its plasma frequencies missed the measured ones by 13% in the median and were mostly too high, most of all in the magnets Fe and FeSn, at 1.7 and 2.6 times the measured."}, "notes": ["BoltzTraP2 interpolated the bands from 408 irreducible k-points. The sums over the Fermi surface are at 300 K, without spin–orbit coupling. The plasma frequency is Drude's, unscreened. All electrons are taken to have one mean free path λ, which isn't calculated. Correlations that make electrons heavier are left out."], "values": {"plasma_frequency_eV": 1.97, "rms_fermi_velocity_1e5_m_per_s": 3.51, "resistivity_times_mean_free_path_1e-16_ohm_m2": 48.9, "lowest_plasma_frequency_eV": 1.14, "highest_plasma_frequency_eV": 2.91, "resistivity_times_mean_free_path_along_best_axis_1e-16_ohm_m2": 25.6, "resistivity_times_mean_free_path_along_worst_axis_1e-16_ohm_m2": 116}, "structure": {"cell": {"a": 4.696, "b": 7.058, "c": 15.992}, "sites": [["Tl", "2a", 0, 0, 0], ["Ba", "2d", 0.5, 0, 0.5], ["Ba", "4j", 0.5, 0, 0.155], ["I", "4i", 0, 0, 0.3262]], "relaxed_in": "r²SCAN+rVV10", "starting_structure": "a calculated one from the Alexandria database"}, "ground_state": {"method": "r²SCAN+rVV10", "program": "dft", "energy_above_hull_meV_per_atom": 7, "magnetic_order": "none"}, "notes_on_the_results": {"notes": ["The plasma frequency is 2.91 eV along a, 1.37 along b and 1.14 along c, with a root mean square of 1.97. On their own k-mesh, these sums have 0.53 states per eV and atom at the Fermi level.", "The resistivity times λ is 25.6 × 10⁻¹⁶ Ω m² along a, 72.4 along b and 116 along c, with a harmonic mean of 48.9."]}, "run_times": {"this_property": ["r²SCAN+rVV10 single point with band energies, 5 runs (6 atoms, 200 k-points): from 9 s (bands at 159 k-points) to 19 s (bands at 320 k-points) on 16 vCPUs (Intel Xeon), summing to 74 s.", "BoltzTraP2, band interpolation and Boltzmann transport, 3 runs (6 atoms, 5 bands): from 3 s (65 irreducible k-points) to 5 s (408 irreducible k-points) on 4 vCPUs (Intel Xeon), summing to 12 s.", "Together these used 21 vCPU-minutes."]}}